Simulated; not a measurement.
{"formula": "YCrF5", "space_group": "P2_1/c", "property": "band gap and magnetic moments under pressure", "method": {"name": "r²SCAN+U (U = 1 eV on Cr), from cells of slightly less and more volume with the shape and atoms relaxed, at 0 K", "program": "dft", "known_error": "In our tests of r²SCAN on nine mostly stiff crystals without moments, the gap's dE/d ln V was on average 1.0 eV from the measured one and its dE/dP 7 meV per GPa, though a soft crystal's error per GPa can be many times that, and those tests say nothing of a magnet's slopes."}, "notes": ["The remaining notes are on the crystal's structure and ground state.", "In our tests on five chlorides and bromides, the gap in r²SCAN with a U was up to 1.5 eV too narrow. We have tested no fluoride, whose gap may be several eV too narrow.", "r²SCAN+U can choose the wrong magnetic order, or give one to a crystal that really has none."], "caution": "Some of these results are doubtful; see the notes after them.", "values": {"gap_slope_with_pressure_meV_per_GPa": null, "gap_slope_with_log_volume_eV": null, "least_direct_gap_slope_with_log_volume_eV": 1.01, "log_moment_slope_with_log_volume": 0.02, "hydrostatic_bulk_modulus_GPa": 23.2}, "structure": {"cell": {"a": 5.675, "b": 10.336, "c": 8.46, "beta": 105.04}, "sites": [["Y", "4e", 0.0722, 0.2406, 0.3591], ["Cr", "4e", 0.4948, 0.5043, 0.7056], ["F", "4e", 0.1072, 0.2023, 0.6166], ["F", "4e", 0.2079, 0.6001, 0.2343], ["F", "4e", 0.2072, 0.6159, 0.6515], ["F", "4e", 0.35, 0.0989, 0.3503], ["F", "4e", 0.3565, 0.1096, 0.9416]], "relaxed_in": "r²SCAN+U (U = 1 eV on Cr)", "starting_structure": "a calculated one from the Alexandria database"}, "ground_state": {"method": "r²SCAN+U", "program": "dft", "energy_above_hull_meV_per_atom": 94, "band_gap_eV": 3.11, "magnetic_order": "ferromagnetic", "kind_of_order_is_decided_in_this_method": false}, "notes_on_the_results": {"notes": ["With 2% less and more volume (steps of 0.02 in ln V), and the shape and atoms relaxed, in the same magnetic order, the pressure changes by +0.51 and −0.42 GPa, which is a bulk modulus of 23.2 GPa. Each 1% of volume changes a by 0.06%, b by 0.65% and c by 0.20%, and the angles too.", "The r²SCAN+U gap changes by −30 meV when squeezed and by +21 meV when stretched. Those make no single slope, as the top of the valence bands moves to another k-point when squeezed. The squeezed side alone gives a dE/d ln V of 1.52 eV and the stretched side 1.05, and neither counts as a result.", "The least direct gap changes by −19 meV when squeezed and by +21 meV when stretched, so its dE/d ln V is 1.01 eV and its dE/dP is −43.5 meV per GPa.", "The integral of the spin density's size, which is 0.58 μB per atom, changes by −0.03% when squeezed and by +0.03% when stretched, so d ln m/d ln V is 0.02. The net moment doesn't change.", "The remaining notes are on the crystal's structure and ground state.", "The lowest calculated mixture of competing phases rests on the fitted energy of Cr, with which that metal's compounds are usually off by 0.1 eV for each of its atoms, and seldom by over 0.3. Alloys and other metal-rich compounds of Cr are left out in r²SCAN+U, and one of them might lower the mixture.", "The magnetic order is undecided, since the lowest states are too close to rank with confidence.", "The gap depends on the order: in r²SCAN+U and on the same k-points, another state, with opposed spins and no net moment, has a gap that is 0.15 eV wider."]}, "run_times": {"this_property": ["r²SCAN+U relaxation in a fixed cell, 9 runs (28 atoms, 90 k-points, spin-polarised): from 22 s (2 steps) to 3.3 min (4 steps) on 16 vCPUs, summing to 14 min.", "r²SCAN+U single point with band energies, 3 runs (28 atoms, 90 k-points, spin-polarised): from 27 s (bands at 28 k-points) to 2.3 min (bands at 29 k-points) on 16 vCPUs (Intel Xeon), summing to 3.4 min.", "Together these used 4.5 vCPU-hours."]}}